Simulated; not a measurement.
{"formula": "LiRu2Ga3", "space_group": "Cmmm", "property": "Bader charges", "method": {"name": "r²SCAN, with Bader's analysis of the density", "program": "our DFT code", "known_error": "In our tests on over 100 crystals, our DFT code's and VASP's mean charges of an element differed by 0.01 e in the median, and by about 0.3 e at most, in perchlorates, where our DFT code's match a calculation with all the electrons."}, "notes": ["Sites are numbered by element in the order of the structure's list, and are given only where an element's atoms differ by 0.05 e or more.", "A Bader charge is not an oxidation state: in a salt it's usually smaller, and in an alloy it also counts how the atoms share the space.", "Our own script averages the atoms' charges, and gives any maximum of the density on a bond between two like atoms of a non-metal or metalloid to those atoms.", "Electrons between the atoms, as in an electride, count as an atom's unless the density has a maximum there."], "values": {"mean_charges_e": {"Li": 0.84, "Ru": -0.78, "Ga": 0.24}, "charges_of_unlike_sites_e": {"Ga1": 0.09, "Ga2": 0.32}, "mean_basin_volumes_Å3": {"Li": 3.2, "Ru": 18.1, "Ga": 14.2}}, "structure": {"cell": {"a": 4.208, "b": 12.951, "c": 3.009}, "sites": [["Li", "2a", 0, 0, 0], ["Ru", "4i", 0, 0.3442, 0], ["Ga", "2c", 0.5, 0, 0.5], ["Ga", "4j", 0, 0.177, 0.5]], "relaxed_in": "r²SCAN", "starting_structure": "a calculated one from the Alexandria database"}, "ground_state": {"method": "r²SCAN", "program": "our DFT code", "energy_above_hull_meV_per_atom": 11, "magnetic_order": "none"}, "run_times": {"this_property": ["Our DFT code, r²SCAN single point with Bader charges (6 atoms, 1,080 k-points): 12 s on 4 vCPUs (AMD EPYC)."]}}